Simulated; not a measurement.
{"property": "XPS core-level shifts at a defect", "host": "silicon", "formula": "Si", "space_group": "Fd-3m", "defect": "C on a site of Si", "symbol": "C_Si(0)", "charge": 0, "series": ["Core-level shifts of the host's atoms around a guest on a site of Si in silicon"], "method": "Every value is calculated by DFT, and not measured, in the plane-wave PAW program VASP 6.6.1. The cell has 216 sites, on a lattice from r²SCAN in our DFT code, with one mean-value k-point, a cutoff of 410 eV and the PAW files C and Si_GW. The start is the lowest state of this charge in an earlier search of many sites, shapes and spins, in r²SCAN and HSE06. Its relaxation is in the meta-GGA r²SCAN, as a closed shell. That state's bonds, charges and core levels are used to choose at most three atoms, within 5.5 Å of the defect. On that structure, r²SCAN, the screened hybrid HSE06 and the GGA PBEsol give each one's binding energy as the difference of two total energies (ΔSCF), without and with a whole core hole. Its electron leaves the cell, the valence electrons relax, and the atoms and the other core electrons are held. The hole has no spin, and there is no spin–orbit coupling. Such an energy holds a constant of the PAW file, so only its shift is given, from a reference in the same supercell. Our own code aligns each cell with the perfect one by its far atoms' core levels, and takes out the potential of a charged defect's images, as Kumagai and Oba's point charges (Phys. Rev. B 89, 195205) in the crystal's calculated static permittivity. The warm-ups start from neutral atoms' density, which in a charged cell draws a harmless warning from VASP's mixer (BRMIX).", "definitions": "A positive shift is to a higher binding energy. It's that between two peaks of one sample, with one Fermi level, in the limit of few defects. A defect that moves the Fermi level also moves all the peaks together, which isn't counted. A charged defect's own potential is counted, with no screening by free carriers or by a nearby defect of the other sign. The initial-state part is from the Kohn–Sham core level in the ground state, and the screening part is the rest, which is negative where the electrons screen the hole better than at the reference. The final state is the one that an SCF with a closed shell reached, and there are no satellites, widths or intensities. Few atoms lie beside a dilute defect, so a shift doesn't show that its peak could be seen. A small v is a vacancy.", "lab_check": "This method missed its lab check, whose mark was a mean miss of 25%. On 36 shifts of a host's atom with one or two known bonds changed, r²SCAN's mean miss was 0.63 eV, or 56% of the measured shifts' mean size (59% in HSE06 and 52% in PBEsol). Of the 34 that were measured at 0.3 eV or more, it gave 33 the right sign and 1 almost no shift, but it gave the smaller shift of Si–H in silicon the wrong sign. All are lines of O, C, Si, Ge or As, so no metal's line was checked, and none was measured at a lone defect in a bulk crystal. They are of the same bond at a surface, at an interface or in a film, where its strain, screening and charge differ. Our shift was too large in 13 of the 14 where our defect was charged (mostly O–H), and too small in 15 of the 22 where it was neutral. On 6 shifts between two forms of a guest, mostly in heavily doped or implanted samples, r²SCAN's mean miss was 2.55 eV (89%), with every sign right. Most of that miss is from two shifts in SiO₂ between forms of opposite charge, which it made about 2.5 times too large.", "known_error": "In our tests in r²SCAN, a cell about twice as large moved 35 shifts at 16 charged defects by a mean 0.02 eV (1.5% of their mean size) and at most 0.08, and 12 shifts at 6 neutral ones by a mean 0.04 eV (6%) and at most 0.15, at a deep defect in silicon. A cutoff of 600 eV with harder PAW files for the light elements moved 20 shifts by a mean 0.01 eV (0.7%). Like atoms' core levels in the perfect cells differ by up to 0.04 eV, and mostly by under 0.01, so a shift of under 0.1 eV means little. Searching 61 defects again, with three times the random moves, found a lower state at 7 of their 183 stable charges (4%).", "notes": ["C's own line isn't given, as this defect is the reference for C's other forms in this crystal.", "With one k-point, atoms that should be alike beside a deep defect in silicon can differ in their places and shifts, and the most shifted of them is the one given. ", "In our tests on a few gas molecules, the frozen core of this PAW file for Si made Si 2p shifts about 10% larger than all-electron ΔSCF's in PySCF with bonds to F or Cl, and about 20% with bonds to O.", "In the lab check, r²SCAN gave this defect's Si with 1 C at 2.02 Å and 3 Si at 2.40 Å a 2p shift of +0.65 eV from the host's mean line."], "lines": [{"line": "Si 2p", "atom": "Si4", "which": "the Si whose bonds the defect changes most, or one of several such, which is on or near a site of its own, 2.0 Å from the nearest part of the defect", "neighbours_in_r²SCAN": "1 C at 2.02 Å and 3 Si at 2.40 Å", "against": "the line of Si in the perfect crystal", "shift_eV": {"r²SCAN": 0.65, "HSE06": 0.66, "PBEsol": 0.6}, "agreement_between_methods": "The three methods agree on the sign. They span 0.06 eV, or 9% of their mean size.", "parts_in_r²SCAN_eV": {"initial_state": 0.64, "screening": 0.01}, "alignment_and_images_included_in_r²SCAN_eV": -0.03, "reference_sites_in_r²SCAN": [{"neighbours": "4 Si at 2.36 Å"}]}], "structure_in_r²SCAN": {"shape": "One C lies on a 4-fold site of Si, with 4 Si at 2.01 to 2.02 Å.", "largest_force_eV_per_Å": 0.02, "triplet_above_the_closed_shell_at_this_structure_and_k_point_eV": 1.08, "nearest_and_most_shifted_atoms": {"columns": "atom, x, y and z (Å from the defect's middle), and initial-state shift (eV; Si 2p) from its own site in the perfect crystal, or for one of the defect's own atoms from its reference", "rows": ["C1 0.000 0.000 0.000 –", "Si2 -1.166 1.162 -1.162 +0.63", "Si3 1.163 1.162 1.167 +0.64", "Si4 1.163 -1.166 -1.162 +0.64", "Si5 -1.165 -1.166 1.166 +0.62", "Si6 2.648 2.647 -0.005 +0.04", "Si7 0.005 2.648 -2.647 +0.04", "Si8 2.648 0.004 -2.647 +0.04", "Si9 -2.650 -0.009 -2.646 +0.04", "Si10 -0.009 2.646 2.650 +0.04", "Si11 -2.650 2.647 0.010 +0.04", "Si12 -0.009 -2.650 -2.646 +0.04", "Si13 2.647 -0.010 2.650 +0.04", "Si14 2.647 -2.650 0.010 +0.04", "Si15 -2.649 -2.650 -0.006 +0.04", "Si16 -2.649 0.006 2.650 +0.04", "Si17 1.361 4.074 -1.361 -0.06", "Si18 1.361 1.361 -4.074 -0.05", "Si19 4.074 1.361 -1.361 -0.05", "Si20 -1.365 4.074 1.366 -0.05"]}, "primitive_cell_Å": ["0.0000 2.7221 -2.7221", "-2.7221 -2.7221 0.0000", "0.0000 2.7221 2.7221"], "supercell_matrix": [[-3, -6, -3], [-3, 0, 3], [-3, 0, -3]], "nearest_image_Å": 16.3}, "run_times": ["r²SCAN relaxation in VASP, with core levels, a triplet's single point and Bader charges (216 atoms): 1,351 s on 16 vCPUs (AMD EPYC).", "r²SCAN relaxation of the perfect cell in VASP, with core levels and Bader charges (216 atoms): 645 s on 16 vCPUs (AMD EPYC).", "r²SCAN single point in VASP, and its Bader charges in critic2 (216 atoms): 600 s on 16 vCPUs (AMD EPYC).", "r²SCAN single points without a core hole and with each, in VASP, from a semilocal warm-up, 2 runs (216 atoms): 972 to 1,130 s each on 16 vCPUs (AMD EPYC).", "HSE06 single point without a core hole, in VASP, from a semilocal warm-up, 2 runs (216 atoms): 1,360 to 1,399 s each on 16 vCPUs (AMD EPYC).", "HSE06 single point with a core hole, in VASP, from a semilocal warm-up, 2 runs (216 atoms): 1,426 to 1,633 s each on 16 vCPUs (AMD EPYC).", "PBEsol single points without a core hole and with each, in VASP, from a semilocal warm-up, 2 runs (216 atoms): 415 to 882 s each on 16 vCPUs (AMD EPYC).", "PBEsol single point without a core hole, in VASP, from a semilocal warm-up (216 atoms): 205 s on 16 vCPUs (AMD EPYC)."]}